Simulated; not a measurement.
{"formula": "Y3Mg3AgAl2", "space_group": "P-62m", "property": "relaxed structure and formation energy", "method": {"name": "r²SCAN", "program": "dft", "known_error": "On alloys and other crystals with few anions or none in our tests, it missed measured formation enthalpies by 0.05 eV per atom and volumes by 1.5% on average. Its competing phases and elements may have used one too. Put on one zero, their energies agreed within 0.13 meV per atom in nine of ten, but about one magnetic run in fifty ended in another state."}, "notes": ["A learned potential took the relaxation's first steps, and DFT finished it. No distortion of lower symmetry was looked for, except any that an order of spins or orbitals brings, so the crystal may be unstable against one.", "The hull is built from a list of measured and predicted phases of these elements, in the same method. Most of those were relaxed by a learned potential and then loosely by DFT, which in a few left the potential's cell as it was.", "In our tests the cohesive energies of 22 transition metals missed by 0.4 eV per atom on average, and a compound carries its elements' errors in proportion.", "The states at the Fermi level are averaged over about 0.1 eV.", "Our list of phases has no other structure of this formula, so none was compared."], "values": {"formation_energy_eV_per_atom": -0.369, "energy_above_hull_meV_per_atom": 0, "cohesive_energy_eV_per_atom": 3.43, "band_gap_eV": 0.0, "states_at_fermi_level_per_eV_per_atom": 0.42, "unenhanced_sommerfeld_coefficient_mJ_per_K2_per_mol_of_atoms": 1.0, "density_g_per_cm3": 3.93, "volume_Å3_per_atom": 23.57, "magnetic_order": "none", "dimensions_of_bonding": 3, "is_polar": false, "nearest_neighbours_Å": {"Mg–Ag": 2.85, "Mg–Al": 2.88, "Y–Ag": 3.12}, "neighbours": {"Y": "1 Ag at 3.12 Å, 4 Al at 3.14 Å and 6 Mg (2 at 3.35 and 4 at 3.50 Å)", "Mg": "2 Ag at 2.85 Å, 2 Al at 2.88 Å, 2 Mg at 3.13 Å and 6 Y (2 at 3.35 and 4 at 3.50 Å)", "Ag": "6 Mg at 2.85 Å and 3 Y at 3.12 Å", "Al": "3 Mg at 2.88 Å and 6 Y at 3.14 Å"}, "shortest_distances_of_other_pairs_Å": {"Y–Y": 3.87}, "lowest_mixture_of_other_formulas": [{"formula": "YMgAl", "space_group": "P-62m", "share_of_atoms": 0.667, "formation_energy_eV_per_atom": -0.364, "structure_is_from": "the Materials Project"}, {"formula": "YMgAg", "space_group": "P-62m", "share_of_atoms": 0.333, "formation_energy_eV_per_atom": -0.284, "structure_is_from": "the Materials Project"}], "energy_above_that_mixture_meV_per_atom": -31}, "structure": {"cell": {"a": 7.446, "c": 4.418}, "sites": [["Y", "3f", 0.4194, 0, 0], ["Mg", "3g", 0.7576, 0, 0.5], ["Ag", "1a", 0, 0, 0], ["Al", "2d", "1/3", "2/3", 0.5]], "relaxed_in": "r²SCAN", "before_relaxation": {"source": "a calculated one from the Open Quantum Materials Database", "space_group": "P-62m", "cell": {"a": 7.482, "c": 4.373}, "sites": [["Y", "3f", 0.4183, 0, 0], ["Mg", "3g", 0.7548, 0, 0.5], ["Ag", "1a", 0, 0, 0], ["Al", "2d", "1/3", "2/3", 0.5]]}}, "notes_on_the_results": {"notes": ["The formation energy is relative to hcp Y (ferromagnetic in r²SCAN, unlike the real metal; the moments lower it by about 40 meV per atom), hcp Mg, fcc Ag and fcc Al.", "The relaxed crystal is itself among the listed phases, one from OQMD.", "No lower state came from starting with parallel or opposed spins."]}, "run_times": {"relaxation_and_ground_state": ["The learned potential PET-MAD, first guess at the structure, which DFT may not use (9 atoms): 21 s on 4 vCPUs (AMD EPYC).", "r²SCAN single point, 9 runs: from 8 s (9 atoms, 200 k-points, light settings) to 36 s (18 atoms, 100 k-points, spin-polarised, light settings) on 4 vCPUs (AMD EPYC), summing to 3.0 min.", "r²SCAN single point, 3 runs (18 atoms, 144 k-points, spin-polarised, light settings): 21 to 31 s each on 16 vCPUs (AMD EPYC), summing to 82 s.", "r²SCAN relaxation (9 atoms, 225 k-points, 5 steps): 24 s on 4 vCPUs (AMD EPYC).", "r²SCAN single point with band energies (9 atoms, 243 k-points, bands at 116 k-points): 13 s on 16 vCPUs (AMD EPYC).", "Together these used 40 vCPU-minutes."]}}